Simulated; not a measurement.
{"formula": "Nb2V2W3", "space_group": "C2/m", "property": "orbital make-up of the electronic states", "method": {"name": "r²SCAN, with Löwdin's projections of the states", "program": "our DFT code", "known_error": "In our tests on 61 crystals, our DFT code and VASP agreed within 0.05 eV on a centre and 1 point on a share nine times in ten, but another choice of orbitals often changes a share by 10 to 60% of itself, and typically moves a centre by 0.1 eV, or by 0.3 for an early metal's d and 0.7 for a metal's p."}, "notes": ["Our DFT code projects the states on free atoms' orbitals, made orthogonal by Löwdin's method, and our own script averages over energy, so counts and shares are approximate.", "A shell's centre is the mean energy of the middle 80% of its filled states, over all its element's atoms, and its marks are the means around their 10% and 90% points. Its count includes its share of the bonds, so a formally empty shell has one too.", "Energies are from the Fermi level, and states are counted down to −17 eV. A shell may have gaps between its marks, so its centre is a mean and needn't be a level. Weight in a distant band can pull a mark far out, and the centre too.", "Densities of states are of both spins, and are converged to about 5%, except beside narrow peaks and in dips. Those at the Fermi level are averaged over about 0.1 eV, so beside a steep edge they take in its tail.", "The rest of the states lies in shells that aren't named, such as most elements' outer s, or in no orbital, as between the atoms. Most metals' empty p shells aren't projected on, so their neighbours' counts and shares take in part of that weight.", "These states are calculated without spin–orbit coupling, which would split W 5d."], "values": {"filled_shells": {"Nb 4d": {"electrons_per_atom": 4.3, "centre_eV": -2.15, "lower_mark_eV": -4.2, "upper_mark_eV": -0.5}, "V 3d": {"electrons_per_atom": 3.9, "centre_eV": -1.35, "lower_mark_eV": -3.3, "upper_mark_eV": -0.2}, "W 5d": {"electrons_per_atom": 5.0, "centre_eV": -2.19, "lower_mark_eV": -4.0, "upper_mark_eV": -0.6}}, "states_at_the_fermi_level_per_eV_per_atom": 0.91, "mean_states_per_eV_per_atom_in_ranges_from_the_fermi_level": {"−1.5 to 0 eV": 1.36, "−0.3 to 0 eV": 1.1, "0 to 0.3 eV": 0.65, "0 to 1.5 eV": 0.54}, "shares_at_the_fermi_level_percent": {"V 3d": 41, "W 5d": 25, "Nb 4d": 20, "the rest": 14}, "states_at_the_fermi_level_per_eV_per_atom_of_its_element": {"Nb 4d": 0.62, "V 3d": 1.31, "W 5d": 0.54}}, "structure": {"cell": {"a": 10.005, "b": 3.16, "c": 7.05, "beta": 98.65}, "sites": [["Nb", "4i", 0.427, 0, 0.2815], ["V", "4i", 0.2911, 0, 0.8614], ["W", "2a", 0, 0, 0], ["W", "4i", 0.1478, 0, 0.4265]], "relaxed_in": "r²SCAN", "starting_structure": "a calculated one from the Alexandria database"}, "ground_state": {"method": "r²SCAN", "program": "our DFT code", "energy_above_hull_meV_per_atom": 68, "magnetic_order": "none"}, "notes_on_the_results": {"notes": ["Within 1.5 eV of the Fermi level the density of states, per eV and atom and averaged over about 0.1 eV, is highest (1.64) at −0.75 eV. It stays above half of that from −2.38 to +0.08 eV, which reaches beyond those 1.5 eV. Within 1.5 eV of the Fermi level it is lowest (0.42) at +0.95 eV."]}, "run_times": {"this_property": ["Our DFT code, r²SCAN single point with density of states (7 atoms, 720 k-points, 4,840-point k-mesh for the density of states): 35 s on 16 vCPUs (AMD EPYC)."]}}